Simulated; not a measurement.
{"formula": "Ni2Sc2O7", "space_group": "Fd-3m", "property": "point defect", "of": {"defect": "Sc vacancy"}, "method": {"name": "r²SCAN supercell at one k-point, searched from several starting structures in PBEsol, corrected for its size, and set against HSE06's band edges", "program": "VASP 6.6.1, with our DFT code for the band edges and the permittivity, and pydefect 0.10.1 for the correction"}, "notes": ["At a charge of −1 or above, the vacancy's holes can bond the anions around it in many ways. So further starting structures brought those anions together, or moved one towards the empty site. The most promising new structures, if any, were also relaxed in r²SCAN, and count where it finds them clearly lower. A still lower one isn't ruled out."], "caution": "Some of these results are doubtful; see the notes after them.", "values": {"host_band_gap_eV": 2.0, "stable_charges": null, "transition_levels": [{"charges": "+3/+2", "above_valence_band_eV": null, "below_conduction_band_eV": null}, {"charges": "+2/+1", "above_valence_band_eV": null, "below_conduction_band_eV": null}, {"charges": "+1/0", "above_valence_band_eV": null, "below_conduction_band_eV": null}, {"charges": "0/-1", "above_valence_band_eV": null, "below_conduction_band_eV": null}, {"charges": "-1/-2", "above_valence_band_eV": null, "below_conduction_band_eV": null}, {"charges": "-2/-3", "above_valence_band_eV": null, "below_conduction_band_eV": null}], "formation_energy_with_fermi_level_at_valence_band_top_eV": {"+3": null, "+2": null, "+1": null, "0": null, "-1": null, "-2": null, "-3": 8.47}, "formation_energy_with_fermi_level_in_mid_gap_eV": null, "growth_for_these_energies": {"chemical_potentials_from_elements_at_0_K_eV": {"Sc": -9.13}, "in_equilibrium_with": ["solid Sc₂O₃ from the Materials Project", "solid Ni₃O₄ (structure by analogy)"]}, "unpaired_electrons": {"+3": 6, "+2": 5, "+1": 4, "0": 3, "-1": 2, "-2": 1, "-3": 0}}, "structure": {"origin_choice": 2, "cell": {"a": 9.449}, "sites": [["Ni", "16c", 0, 0, 0], ["Sc", "16d", 0.5, 0.5, 0.5], ["O", "8b", 0.375, 0.375, 0.375], ["O", "48f", 0.335, 0.125, 0.125]], "relaxed_in": "r²SCAN", "starting_structure": "a guess, made by putting other elements into another crystal's structure, and relaxing or resizing it with learned potentials"}, "ground_state": {"method": "r²SCAN", "program": "our DFT code", "energy_above_hull_meV_per_atom": 0, "magnetic_order": "none"}, "notes_on_the_results": {"notes": ["Charges from +3 to −3 were calculated, in a supercell of 88 atoms whose images lie 9.4 Å apart. There, at one mean-value k-point, away from Γ, VASP relaxed 55 defect structures with PBEsol, and then, with r²SCAN, the best at each charge that the defect held. A relaxation stops, often at its first step in the second functional, once it is predicted to gain under 4 meV more in the first or 8 meV in the second, and that gain is counted. One that runs out of steps may have up to 50 meV left. The size correction (after Kumagai and Oba) uses a static permittivity of 22.", "Aligned by the mean electrostatic potential, HSE06's valence-band top lies 0.70 eV below r²SCAN's, and its conduction-band bottom 0.39 eV above r²SCAN's, whose gap is 0.91 eV with the supercell's settings. Unless it is said below, a deep level stays put while those edges move, so its depth changes by that edge's shift.", "At a charge of −3, its 8 nearest O (at first 2.05 to 2.29 Å away) move about 0.1 Å outwards. At a charge of −2, with one unpaired electron and 68% of the atoms' spin on six O, its 8 nearest O (at first 2.05 to 2.29 Å away) move about 0.1 Å outwards. At a charge of −1, with two unpaired electrons and 65% of the atoms' spin on four O and two Ni, its 8 nearest O (at first 2.05 to 2.29 Å away) move about 0.1 Å outwards. At a charge of 0, with three unpaired electrons and 71% of the atoms' spin on six O and two Ni, its 8 nearest O (at first 2.05 to 2.29 Å away) move by up to 0.2 Å outwards. At a charge of +1, with four unpaired electrons and 59% of the atoms' spin on six O, its 8 nearest O (at first 2.05 to 2.29 Å away) move by up to 0.2 Å outwards.", "By these energies the crystal can't form from O₂ at 1000 K and 1 bar (−1.10 eV for O), so the growth that needs the least of that gas is taken, whether or not it is the best.", "The following capture's numbers are only for information, and aren't settled, since the energy of one of its two charges isn't. At a charge of 0 the defect can capture an electron from the conduction-band bottom, which frees 1.02 eV. The atoms then move, by 0.5 amu^½ Å in mass-weighted distance, and give 0.14 eV to phonons, so the emission peaks at 0.88 eV. Of that relaxation, 0.08 eV is the correction for the cell's size, mostly for the ions' polarisation beyond it. The motion and its forces are only those within the cell. They relax too little within the cell for the phonons' energy to be told from noise, but by a classical estimate the band is 0.20 eV wide at half its height at 300 K. As it came, that energy is 48 meV, for a Huang–Rhys factor of 2.9, which is only for information. The two states' parabolas cross 1.4 eV up, which is the classical barrier to capture without light. Any error in HSE06's gap passes into these energies. With so little relaxation the barrier can't be told from noise either. In our tests in GaN, this method's emission peaks were 0.15 to 0.9 eV too low.", "This method gives each carrier all of its band edge's move from r²SCAN to HSE06, or none of it, though a carrier may really take a part. Carriers that several atoms near the defect share are given none, which may leave the calculated state too low at a charge of +3, +2, +1, 0, −1 and −2. So the energy at a charge of +3, +2, +1, 0, −1 or −2 turns on that, and isn't settled. That leaves the list of stable charges, the formation energy in mid-gap and the levels (+3/+2), (+2/+1), (+1/0), (0/−1), (−1/−2) and (−2/−3) unsettled.", "With the Fermi level at the valence-band top, Ni on Sc's site and a distant vacancy of Ni together seem to cost less, so there this vacancy may turn into such a pair.", "These numbers aren't settled, and are only for information. The charges that came out stable are +3, +2, +1, 0, −1, −2 and −3. With the Fermi level at the valence-band top, the formation energy came out at 3.03 eV at a charge of +3, 3.53 eV at +2, 4.24 eV at +1, 5.06 eV at 0, 6.04 eV at −1 and 7.16 eV at −2. Counted from the valence-band top, the runs put the level (+3/+2) at 0.50 eV, the level (+2/+1) at 0.71 eV, the level (+1/0) at 0.82 eV, the level (0/−1) at 0.98 eV, the level (−1/−2) at 1.12 eV and the level (−2/−3) at 1.31 eV. In mid-gap the formation energy came out at 5.04 eV.", "Its structure at a charge of +3 and +2 isn't described here, and may differ by bonds that are broken or made. Each charge's spin was chosen at a k-point that splits degenerate levels, and in PBEsol unless another came close there, so a higher one may be the true one. The host's Ni may turn high-spin beside a defect, which wasn't sought, so lower states may have been missed.", "The remaining notes are on the crystal's structure and ground state.", "At its size, the gap in r²SCAN is typically 20 to 40% too narrow, by our tests, and can be under half the real one."], "on_the_method": {"known_error": "This sort of defect wasn't checked systematically, but donors' levels deeper than 0.1 eV were 0.4 eV from measured ones on average, and anion vacancies' 0.6 eV; formation energies were 0.5 eV off for Schottky and Frenkel pairs, nearly all in halides, and a like calculation of neutral oxygen vacancies was 0.8 eV off."}}, "run_times": {"this_property": ["Our DFT code, r²SCAN single point (22 atoms, 4×4×4 k-mesh): 8 s on 4 vCPUs (Intel Xeon).", "Our DFT code, HSE06 single point (22 atoms, 4×4×4 k-mesh): 49 s on 16 vCPUs (Intel Xeon).", "Our DFT code, r²SCAN single point with band energies (22 atoms, 5×5×5 k-mesh, bands at 4 k-points): 10 s on 4 vCPUs (Intel Xeon).", "Our DFT code, r²SCAN DFPT Γ-point phonons, permittivity and Born charges with their ground state (22 atoms, 5×5×5 k-mesh, further k-points of its own for the field's response): 97 s on 16 vCPUs (Intel Xeon).", "pydefect, finite-size charge corrections, 74 runs: 2 to 4 s each on 4 vCPUs, summing to 2.9 min.", "Its runs, timed or not, include those on the perfect crystal, and any on an element, but not those behind its hull of competing phases."]}}